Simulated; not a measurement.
{"fragment": "OH", "formula": "HO", "covered_by": "acac*, 3 in the cell, or 1.7 a nm²", "abbreviations": {"acac": "acetylacetonate, C5H7O2"}, "face": "Rh(211)", "about": "Part of a network of reactions for the thermal atomic layer deposition of Rh on itself. The slab was cut from the crystal at rev-vdW-DF2's lattice (a = 3.811 Å), and is 8.4 Å thick, with its lowest 50% of atoms held. It has (111) terraces three atoms wide, between (100) steps. In rev-vdW-DF2's tests of this slab with Cl, CO and an adatom, a finer k-mesh than the energies' moved an energy of adsorption by up to 0.02 eV (1.3%), a wider cell (where the site was the same) by 0.006 eV (0.4%), and more held layers by 0.03 eV (1.7%), where the percentages are of those energies' mean size. The clean slab has no moment in rev-vdW-DF2, but r²SCAN+rVV10 has a magnetic state that is 2 meV an atom lower, which isn't used.", "method": "Plane-wave PAW DFT in our DFT code. rev-vdW-DF2 made the structures and vibrations, from starts that learned potentials proposed, and r²SCAN+rVV10, optB88-vdW and RPBE are single points on those structures. optB88-vdW is close kin to rev-vdW-DF2, so their agreement shows little. RPBE has no dispersion, so it binds large fragments too weakly, to the slab and to each other. A star marks what is adsorbed. Energies are electronic, with no zero-point energy unless they say so. PET-MAD ran with D3 dispersion. The slab is Rh120, with its lowest 60 atoms held, in a cell of 1.78 nm² by 25 Å, with a dipole correction. Its k-mesh is 2×2 shifted for structures and 2×2 shifted for energies, which are extrapolated from a Gaussian smearing of 0.2 eV. Each energy had a search for lower electronic states. rev-vdW-DF2's also tested for a magnet, and the other methods have spin only where it found one. In a bond or a structure the slab's atoms are marked (s) and the layer's (l), and z is from the slab's highest atom under the layer alone. Atoms count as bonded within 1.22 times the sum of their covalent radii plus 0.1 Å, and hollows of different stacking aren't told apart. Wavenumbers are with the slab held still, so by the reduced mass the stretch of a bond to one of its atoms is too low, by up to about half where that atom is much the lighter. The layer is held still too, so the stretch of a heavy atom's bond to one of its light atoms can be several times too low. The layer's copies are spectators, and whatever the equation names is added to them. Every structure has that same count, which stay whole on the slab but are arranged anew, and its energy is taken against the layer alone, as its own search arranged it, which needn't be the lowest way. What is added can squeeze the spectators into the rest of a small cell, which can cost more than on a wide face at this coverage. Only a metal atom that is added, bare or in a complex, may bond to spectators, and not if one of its ligands is their like. Any other bond to one counts as another species, and so as another step. Whether such a layer would form, or last at a process's temperature, isn't tested here.", "the_layer_alone_in_rev-vdW-DF2": {"copies_by_their_bonds": {"C to 1 Rh (×2); O to 1 Rh (×2)": 2, "C to 1 Rh (×3); O to 1 Rh (×2)": 1}}, "known_errors": ["Against 9 binding energies of H, O and small molecules on Ru, Rh and Ir, derived from measurements, the mean absolute error was 0.33 eV (29% of the mean size) in rev-vdW-DF2, 0.49 (43%) in r²SCAN+rVV10, 0.33 (29%) in optB88-vdW and 0.29 (25%) in RPBE. In rev-vdW-DF2, all of them were too strong. RPBE's error is mostly that of NH₃ and two alkanes, which it binds too weakly or not at all. In rev-vdW-DF2, 7 differences between them of over 0.2 eV (0.61 on average) were 25% off, and 100% had the right sign. So rev-vdW-DF2 missed our pass mark (0.2 eV and 25%, with differences under 50% off and 85% right in sign). Trends between faces are barely tested. No measured case had a halogen, a precursor or a large ligand, or was on Mo or a compound.", "That check is of clean faces. Among spectators only two values were checked, water's binding among O on Ru and CO's barrier to burning among O on Rh (with 0.44 of a layer, against the measured 0.5), and the mean absolute error was 0.18 eV (20% of the mean size) in rev-vdW-DF2, 0.33 (37%) in r²SCAN+rVV10, 0.18 (21%) in optB88-vdW and 0.27 (30%) in RPBE. These are too few for a pass.", "A lower arrangement may exist. A fragment that is no step's reactant has seldom had such a start.", "Of 161 random states and tops on covered faces, a search twice as long from another seed found one lower by over 0.1 eV for 29 (18%), by 1.12 eV at most, and only a higher one for 25. It found one for 1 of the 2 that had none.", "In 14 random cases with no spin in the narrower cells, VASP's r²SCAN+rVV10 gave the saddles' heights over their two ends within 0.008 eV of this program's on average (1.0% of their mean size), and 0.04 eV at worst."], "search": "The learned potential PET-MAD relaxed 66 starts, and then 32 changes to the lowest. Some were set aside, as it bonded to a spectator (7 starts); a spectator broke up (5 starts). Another learned potential relaxed the lowest again. DFT relaxed 4 of the proposed structures.", "reaction": "H2O(g) → OH* + 0.5 H2(g)", "its_energy_eV": {"covered": {"rev-vdW-DF2": -0.56, "r²SCAN+rVV10": -0.68, "optB88-vdW": -0.6, "RPBE": -0.12, "range": "0.56 eV, 114% of their mean size (0.12 eV without RPBE)", "signs": "agree"}, "clean": {"rev-vdW-DF2": -0.58, "r²SCAN+rVV10": -0.7, "optB88-vdW": -0.62, "RPBE": -0.2}}, "rise_from_the_clean_face_eV": {"rev-vdW-DF2": 0.02, "r²SCAN+rVV10": 0.02, "optB88-vdW": 0.02, "RPBE": 0.07, "range": "0.05 eV, of values near zero (0.00 eV without RPBE)", "signs": "too near zero to tell"}, "in_rev-vdW-DF2": {"bonded": "O to 2 Rh", "bonded_on_the_clean_face": "O to 2 Rh", "bonds_to_the_slab_Å": {"O1–Rh(s)": [2.05, 2.07]}, "own_bonds_Å": {"O1–H2": 0.99}, "bader_charge_e": -0.41, "bader_charges_e": {"O1": -0.99, "H2": 0.59}, "work_function_eV": {"the_layer_alone": 4.52, "with_it": 4.5}, "wavenumbers_cm-1": "138 294 431 821 866 3354", "to_the_nearest_spectators_Å": ["H2–O(l) 1.99", "H2–H(l) 3.01", "O1–O(l) 4.54"], "structure_Å": "O1 0.00 0.00 1.34; H2 0.95 0.27 1.35; Rh(s) -0.97 1.16 -0.05; Rh(s) -0.40 -1.49 -0.03; O(l) 2.80 1.01 1.30; H(l) 3.53 -0.86 2.41; O(l) 0.42 -4.48 2.01"}, "notes": ["Some of the clean face's values are from a cell of another width."], "run_times": ["a search for a fragment's layers with the learned potential PET-MAD (260 atoms): 11,988 s on 16 vCPUs (AMD EPYC).", "anneals by molecular dynamics, and relaxations with a learned potential, and not DFT (162 atoms): 139 s on one shared H100.", "relaxations with a learned potential, and not DFT, 2 runs (162 to 164 atoms): 2 to 3 s each on one shared H100.", "rev-vdW-DF2 relaxation of a slab in our DFT code, 8 runs (162 to 164 atoms): 413 to 1,954 s each on 16 vCPUs (AMD EPYC, Intel Xeon).", "rev-vdW-DF2 single point on a slab in our DFT code, with a search for lower electronic states, 4 runs (162 to 164 atoms): 250 to 736 s each on 16 vCPUs (AMD EPYC, Intel Xeon).", "a search for a fragment's poses with the learned potential PET-MAD (122 atoms): 163 s on 16 vCPUs (AMD EPYC).", "a search for a fragment's poses among spectators with the learned potential PET-MAD (164 atoms): 800 s on 16 vCPUs (Intel Xeon).", "r²SCAN+rVV10 single point on a slab in our DFT code, with a search for lower electronic states, 2 runs (162 to 164 atoms): 286 s each on 16 vCPUs (AMD EPYC).", "optB88-vdW single point on a slab in our DFT code, with a search for lower electronic states, 2 runs (162 to 164 atoms): 106 to 147 s each on 16 vCPUs (AMD EPYC).", "RPBE single point on a slab in our DFT code, with a search for lower electronic states, 2 runs (162 to 164 atoms): 74 to 128 s each on 16 vCPUs (AMD EPYC, Intel Xeon).", "rev-vdW-DF2 force constants of an adsorbate by finite differences in our DFT code (164 atoms): 576 s on 16 vCPUs (AMD EPYC)."]}